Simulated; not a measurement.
{"formula": "Y5AuSe4", "space_group": "I4/m", "property": "electric field gradients and quadrupole couplings", "method": {"name": "r²SCAN", "program": "dft", "known_error": "These runs use's own PAW data, which differ from the ground state's."}, "notes": ["The gradients are for atoms at rest. Vzz is the tensor's principal value of largest size. A coupling is the size of eQVzz/h, for the isotope's tabulated quadrupole moment Q (Stone, IAEA, INDC(NDS)-0833, 2021). A site's number counts its element's sites in the structure's order.", "Spin–orbit coupling is left out, which can move the gradients at and beside Au. In our tests it moved some heavy elements' by next to nothing, and Bi's in Bi₂Se₃ by over half."], "caution": "Some of these results are doubtful; see the notes after them.", "structure": {"cell": {"a": 9.175, "c": 5.828}, "sites": [["Y", "2a", 0, 0, 0], ["Y", "8h", 0.2061, 0.4006, 0], ["Au", "2b", 0, 0, 0.5], ["Se", "8h", 0.096, 0.6958, 0]], "relaxed_in": "r²SCAN", "starting_structure": "a calculated one from the Alexandria database"}, "values": {"sites": {"Y1": {"Vzz_1e21_V_per_m2": -9.55, "asymmetry": 0.0}, "Y2": {"Vzz_1e21_V_per_m2": -4.73, "asymmetry": 0.06}, "Au": {"Vzz_1e21_V_per_m2": -16.2, "asymmetry": 0.0, "Vzz_axis": "along c (towards a neighbouring Y)", "isotope": "197Au", "quadrupole_coupling_size_MHz": 214, "highest_NQR_line_MHz": 107}, "Se": {"Vzz_1e21_V_per_m2": -2.66, "asymmetry": 0.62}}}, "ground_state": {"method": "r²SCAN", "program": "dft", "energy_above_hull_meV_per_atom": 4, "magnetic_order": "none"}, "notes_on_the_results": {"notes": ["By Löwdin's projections in the DFT code, Au's d orbitals hold 9.51 electrons, and dxy + dx²−y² − (dxz + dyz)/2 − dz² is −0.02, with z along the axis of Vzz. These counts move charge from anions to cations, so they compare only between sites with like neighbours, and to about 0.03 electron. A positive imbalance makes Vzz more positive, but uneven p orbitals, which aren't counted, often outweigh it.", "The gradient at Au is less sure than the known error says. Those of linear gold(I) were 11 to 38% too small, and those of square-planar gold(III) up to 1.9 mm/s off, most of all where the measured one is near zero.", "At Y1, Y2 and Se, a coarser mesh of k-points may change the gradient by up to a quarter, or by 0.04 × 10²¹ V/m² where it is small."]}, "run_times": {"this_property": ["r²SCAN single point with electric field gradients (10 atoms, 2,048 k-points): 66 s on 16 vCPUs (Intel Xeon).", "r²SCAN single point with electric field gradients on a coarser k-mesh as a check (10 atoms, 768 k-points): 1.9 min on 4 vCPUs (Intel Xeon).", "r²SCAN single point (10 atoms, 360 k-points): 34 s on 4 vCPUs (AMD EPYC).", "Together these used 27 vCPU-minutes."]}}